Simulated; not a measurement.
{"formula": "K2Mo2O7", "space_group": "P-1", "property": "the electronic and static permittivities, Born charges and optical vibrations at Γ", "method": {"name": "the dielectric response, starting from the crystal as relaxed in r²SCAN+D4", "program": "our DFT code", "run_in": "r²SCAN+D4", "as_run": ["Our DFT code calculated the response to a field by perturbation theory in r²SCAN, and the vibrations at Γ from displacements in r²SCAN+D4, for the relaxed crystal."], "by_quantity": ["birefringence: r²SCAN, of the electrons alone, at long wavelengths; in size", "electronic permittivity: r²SCAN", "refractive index: r²SCAN, of the electrons alone, at long wavelengths"], "in_general": "Perturbation theory gives the electronic permittivity and, except in most magnets, the Born charges. Where it can't take the ground state's functional, another stands in. Harmonic vibrations give the ions' part. Against measurements, r²SCAN's electronic permittivity was typically 5% off (HSE06's 2%), at worst 31% high or 66% low, and the top frequency 3%. Across 120 crystals, r²SCAN's static permittivity was typically 4% off below 20, and 21% above. Our DFT code gives the electrons' response and force constants. A repeat uses VASP. Our own scripts take slopes where runs give only forces or Berry phases, impose symmetry and sum rules, find the modes, and apply Gonze and Lee's formulas."}, "notes": ["Our DFT code calculated the response to a field by perturbation theory in r²SCAN, and the vibrations at Γ from displacements in r²SCAN+D4, for the relaxed crystal."], "values": {"electronic_permittivity": "3.19 (in r²SCAN)", "static_permittivity": 10.4, "refractive_index": "1.787 (in r²SCAN)", "birefringence": "0.223 (in r²SCAN)", "lowest_optical_vibration_at_Γ_in_cm⁻¹": 47, "highest_vibration_at_Γ_without_the_longitudinal_shift_in_cm⁻¹": 952, "highest_vibration_at_Γ_with_the_longitudinal_shift_in_cm⁻¹": 960}, "structure": {"cell": {"a": 6.937, "b": 7.21, "c": 7.519, "alpha": 82.39, "beta": 68.01, "gamma": 85.48}, "sites": [["K", "2i", 0.1944, 0.3379, 0.3463], ["K", "2i", 0.2638, 0.8809, 0.065], ["Mo", "2i", 0.2492, 0.4137, 0.812], ["Mo", "2i", 0.3263, 0.8496, 0.5536], ["O", "2i", 0.0172, 0.5883, 0.1446], ["O", "2i", 0.1145, 0.9623, 0.7113], ["O", "2i", 0.2142, 0.7064, 0.452], ["O", "2i", 0.3221, 0.27, 0.9836], ["O", "2i", 0.3513, 0.6508, 0.7669], ["O", "2i", 0.3759, 0.3148, 0.5957], ["O", "2i", 0.4439, 0.0307, 0.3568]], "relaxed_in": "r²SCAN+D4", "starting_structure": "a measured one from the Crystallography Open Database"}, "notes_on_the_results": {"notes": ["Electronic permittivity ε∞, with the ions held: principal values of 2.77, 3.25 and 3.56, with a mean of 3.19. Well below the gap and above the vibrations, the mean gives a refractive index of 1.787, and the birefringence is 0.223.", "Born charges in e, as means over directions, with their range over an element's sites: K +1.29 to +1.36, Mo +4.18 to +4.97, O −2.12 to −1.45.", "Static permittivity, with the ions free and the cell held: principal values of 6.28, 10.6 and 14.4, with a mean of 10.4. Of the 7.25 that the ions add to the mean, 1.22 comes from the vibration at 106 cm⁻¹ (kinetic energy 48% K, 40% O and 12% Mo), 1.05 from that at 88 cm⁻¹ (66% K, 23% O and 12% Mo) and 0.83 from that at 169 cm⁻¹ (72% O, 17% Mo and 11% K). The lowest vibration that adds 0.1 or more is at 77 cm⁻¹ (57% K, 29% O and 14% Mo), and adds 0.49. The polar vibrations' mean frequency, weighted by what each adds and taken over inverse squares, is 120 cm⁻¹.", "Optical vibrations at Γ, without the longitudinal shift, run from 47 to 952 cm⁻¹, and number 63. The lowest one's kinetic energy is 39% O, 39% K and 22% Mo, and the highest one's 91% O. With the field that a long polar wave brings, the highest frequency in any direction is 960 cm⁻¹."]}, "run_times": {"this_calculation": ["Our DFT code, r²SCAN+D4 finite-difference Γ-point phonons with their ground state (22 atoms, 36 k-points): 4.5 min on 16 vCPUs (AMD EPYC).", "Our DFT code, r²SCAN DFPT permittivity and Born charges with their ground state (22 atoms, 36 k-points, further k-points of its own for the field's response): 11 s on 16 vCPUs (AMD EPYC).", "Together these used 75 vCPU-minutes."]}}